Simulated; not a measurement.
{"formula": "Y2PtGa", "space_group": "P4/mmm", "property": "relaxed structure and formation energy", "method": {"name": "r²SCAN", "program": "our DFT code", "known_error": "On alloys and other crystals with few anions or none in our tests, it missed measured formation enthalpies by 0.05 eV per atom and volumes by 1.5% on average. Its competing phases and elements may have used any of our builds. Put on one zero, their energies agreed within 0.13 meV per atom in nine of ten, but about one magnetic run in fifty ended in another state."}, "notes": ["A learned potential took the relaxation's first steps, and DFT finished it. No distortion of lower symmetry was looked for, except any that an order of spins or orbitals brings, so the crystal may be unstable against one.", "The values with spin–orbit coupling rest on a further run, with no atom moved. All the others leave it out. In our tests on six compounds, our DFT code and VASP differed by 0.01 eV per atom on average in the coupling's effect on the formation energy.", "The hull is built from a list of measured and predicted phases of these elements, in the same method. Most of those were relaxed by a learned potential and then loosely by DFT, which in a few left the potential's cell as it was.", "In our tests the cohesive energies of 22 transition metals missed by 0.4 eV per atom on average, and a compound carries its elements' errors in proportion.", "The states at the Fermi level are averaged over about 0.1 eV.", "The formation energy is relative to hcp Y (ferromagnetic in r²SCAN, unlike the real metal; the moments lower that metal by about 40 meV per Y atom), fcc Pt and α-Ga."], "caution": "Some of these results are doubtful; see the notes after them.", "values": {"formation_energy_eV_per_atom": -0.966, "energy_above_hull_meV_per_atom": 92, "cohesive_energy_eV_per_atom": 5.16, "band_gap_eV": 0.0, "states_at_fermi_level_per_eV_per_atom": 0.42, "unenhanced_sommerfeld_coefficient_mJ_per_K2_per_mol_of_atoms": 1.0, "density_g_per_cm3": 8.35, "volume_Å3_per_atom": 21.99, "magnetic_order": "none", "formation_energy_with_spin_orbit_eV_per_atom": -0.95, "band_gap_with_spin_orbit_eV": 0.0, "states_at_fermi_level_with_spin_orbit_per_eV_per_atom": 0.41, "dimensions_of_bonding": 3, "is_polar": false, "nearest_neighbours_Å": {"Y–Pt": 3.02, "Y–Ga": 3.1}, "neighbours": {"Y": "4 Pt at 3.02 Å, 4 Ga at 3.10 Å and 6 Y (1 at 3.35, 4 at 3.54 and 1 at 3.65 Å)", "Pt": "8 Y at 3.02 Å, 2 Ga at 3.50 Å and 4 Pt at 3.54 Å", "Ga": "8 Y at 3.10 Å"}, "shortest_distances_of_other_pairs_Å": {"Ga–Ga": 3.54}, "lowest_mixture_of_other_formulas": [{"formula": "YGa", "space_group": "Cmcm", "share_of_atoms": 0.5, "formation_energy_eV_per_atom": -0.764, "structure_is_from": "the Materials Project"}, {"formula": "YPt", "space_group": "Pnma", "share_of_atoms": 0.5, "formation_energy_eV_per_atom": -1.351, "structure_is_from": "the Materials Project"}], "energy_above_that_mixture_meV_per_atom": 92}, "structure": {"cell": {"a": 3.545, "c": 7.001}, "sites": [["Y", "2g", 0, 0, 0.2396], ["Pt", "1c", 0.5, 0.5, 0], ["Ga", "1d", 0.5, 0.5, 0.5]], "relaxed_in": "r²SCAN", "before_relaxation": {"source": "a calculated one from the Alexandria database", "space_group": "P4/mmm", "cell": {"a": 3.563, "c": 7.026}, "sites": [["Y", "2g", 0, 0, 0.2404], ["Pt", "1c", 0.5, 0.5, 0], ["Ga", "1d", 0.5, 0.5, 0.5]]}}, "notes_on_the_results": {"notes": ["Another structure of this formula, one from Alexandria in space group P2_1/m, lies 64 meV per atom below the crystal. That structure has a formation energy of −1.030 eV per atom and 23.0 Å³ per atom, and is listed with 8 atoms in its primitive cell. On its own mesh of k-points, that structure's gap is zero in r²SCAN.", "No lower state came from starting with parallel or opposed spins."]}, "run_times": {"relaxation_and_ground_state": ["The learned potential PET-MAD, first guess at the structure, which DFT may not use (4 atoms): 19 s on 4 vCPUs (AMD EPYC).", "Our DFT code, r²SCAN single point, 12 runs: from 7 s (4 atoms, 392 k-points, light settings) to 32 s (8 atoms, 250 k-points, spin-polarised, light settings) on 4 vCPUs (Intel Xeon), summing to 2.5 min.", "Our DFT code, r²SCAN relaxation (4 atoms, 432 k-points, 7 steps): 21 s on 4 vCPUs (Intel Xeon).", "Our DFT code, r²SCAN relaxation (4 atoms, 2,366 k-points, 4 steps): 10 s on 16 vCPUs (Intel Xeon).", "Our DFT code, r²SCAN single point with band energies (4 atoms, 486 k-points, bands at 242 k-points): 17 s on 4 vCPUs (Intel Xeon).", "Our DFT code, r²SCAN single point with density of states (4 atoms, 1,600 k-points): 25 s on 4 vCPUs (Intel Xeon).", "Our DFT code, r²SCAN+SOC single point with density of states (4 atoms, 1,600 k-points): 28 s on 16 vCPUs (Intel Xeon).", "Together these used 26 vCPU-minutes."]}}